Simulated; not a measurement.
{"formula": "MnGa2Cl8", "space_group": "Pc", "property": "one free layer's structure and bands, and the energy to peel it off the crystal", "method": {"name": "r²SCAN+U+rVV10 (U = 1.7 eV on Mn), with HSE06 for the gap that is marked so", "program": "dft", "known_error": "Layers with moments or a Hubbard U are all but untested against measurement, and in our tests of r²SCAN+rVV10 on others its exfoliation energies lay within the wide scatter of measurements for three crystals and 35% under the one measurement for a fourth, the gaps of 11 monolayers were on average a fifth narrower than tunnelling spectra give on a substrate (which itself narrows them), and the ionisation energies of three dichalcogenides were within 0.15 eV of the usual values on a substrate, so that with the narrow gaps their affinities came out 0.4 to 0.6 eV too large, while wide-gap BN's ionisation energy was 1.5 eV too small. Those tests were all without HSE06."}, "notes": ["Energies are for each Å² that the layer has in the crystal.", "The layer's gap and levels depend on the Hubbard U, and on the program: in our tests on three such layers, two programs' gaps differed by 0.03 to 0.5 eV.", "The layer's values leave out spin–orbit coupling.", "The free layer keeps the order of spins that it has within the crystal, and no other was tried.", "The shortest contact between the crystal's layers is Cl–Cl.", "The layer was relaxed with about 14 Å of vacuum between its images, keeping its symmetry, and wasn't tested for distortions or unstable vibrations. Its cell is converged to about 0.3% by its stress, with any steps made between relaxations in fixed cells.", "The space group and the ground state are the bulk crystal's, as are the sizes of the errors in the later notes, though their warnings about the method hold for the layer too.", "The remaining notes are on the crystal's structure and ground state.", "In our tests on five chlorides and bromides, the gap in r²SCAN with a U was up to 1.5 eV too narrow.", "r²SCAN+U+rVV10 can choose the wrong magnetic order, or give one to a crystal that really has none."], "caution": "Some of these results are doubtful; see the notes after them.", "values": {"exfoliation_energy_meV_per_Å2": 12.6, "exfoliation_energy_meV_per_atom": 50, "layer_band_gap_eV": 4.45, "layer_gap_is_direct": true, "layer_least_direct_gap_within_one_spin_eV": 4.71, "layer_valence_top_at": "Γ", "layer_conduction_bottom_at": "Γ", "layer_band_gap_hse06_eV": 5.33, "layer_ionisation_energy_eV": 7.88, "layer_electron_affinity_eV": 3.44, "layer_magnetic_order": "ferromagnetic", "layer_net_moment_μB_per_formula_unit": 5.0, "layer_thickness_between_outermost_nuclei_Å": 8.14, "layer_strain_when_freed_percent": {"least": -4.6, "greatest": 0.5}, "layer_spacing_in_the_crystal_Å": 6.38, "shortest_contact_between_layers_Å": 3.6}, "structure": {"free_layer": {"layer_group_in_its_standard_setting": "p11a", "cell": {"a": 6.977, "b": 12.134, "gamma": 94.81}, "columns": ["element", "x", "y", "height_Å", "moment_within_its_sphere_μB"], "atoms": [["Mn", 0.002, 0.9977, -1.175, 4.49], ["Mn", 0.002, 0.4977, 1.175, 4.49], ["Ga", 0.4428, 0.9954, -2.432, 0.0], ["Ga", 0.8325, 0.7317, -1.25, 0.0], ["Ga", 0.8325, 0.2317, 1.25, 0.0], ["Ga", 0.4428, 0.4954, 2.432, 0.0], ["Cl", 0.4693, 0.8879, -4.071, 0.0], ["Cl", 0.9449, 0.8414, -2.892, 0.02], ["Cl", 0.2202, 0.1138, -2.77, 0.02], ["Cl", 0.7148, 0.0973, -1.97, 0.02], ["Cl", 0.571, 0.6368, -1.652, 0.0], ["Cl", 0.0711, 0.6296, -0.748, 0.02], ["Cl", 0.3256, 0.916, -0.582, 0.02], ["Cl", 0.8178, 0.359, -0.344, 0.02], ["Cl", 0.8178, 0.859, 0.344, 0.02], ["Cl", 0.3256, 0.416, 0.582, 0.02], ["Cl", 0.0711, 0.1296, 0.748, 0.02], ["Cl", 0.571, 0.1368, 1.652, 0.0], ["Cl", 0.7148, 0.5972, 1.97, 0.02], ["Cl", 0.2202, 0.6138, 2.77, 0.02], ["Cl", 0.9449, 0.3414, 2.892, 0.02], ["Cl", 0.4693, 0.3879, 4.071, 0.0]], "relaxed_in": "r²SCAN+U+rVV10 (U = 1.7 eV on Mn)"}, "bulk_crystal": {"cell": {"a": 6.975, "b": 6.385, "c": 12.627, "beta": 92.87}, "sites": [["Mn", "2a", 0, 0.2492, 0], ["Ga", "2a", 0.1618, 0.0712, 0.2382], ["Ga", "2a", 0.5633, 0.4327, 0.0415], ["Cl", "2a", 0.0539, 0.3871, 0.1921], ["Cl", "2a", 0.1664, 0.0707, 0.577], ["Cl", "2a", 0.2967, 0.4327, 0.9383], ["Cl", "2a", 0.4299, 0.0724, 0.3241], ["Cl", "2a", 0.5391, 0.4073, 0.6871], ["Cl", "2a", 0.6729, 0.1084, 0.0588], ["Cl", "2a", 0.7957, 0.4332, 0.4475], ["Cl", "2a", 0.9282, 0.0874, 0.8188]], "relaxed_in": "r²SCAN+U+rVV10 (U = 1.7 eV on Mn)", "starting_structure": "a calculated one from the Materials Cloud three-dimensional crystals database, as copied in the data set Massive Atomic Diversity"}}, "ground_state": {"method": "r²SCAN+U+rVV10", "program": "dft", "energy_above_hull_meV_per_atom": 0, "magnetic_order": "ferromagnetic", "kind_of_order_is_decided_in_this_method": false}, "notes_on_the_results": {"notes": ["The layer changes its shape when it's freed, with atoms moving by up to 1.5 Å.", "The edges of the layer's gap belong to opposite spins.", "Where the edges lie is less sure than the gap, since other valleys may come close.", "In HSE06, by the DFT code, at the same positions and without spin–orbit coupling, the layer's gap is 5.33 eV. The crystal's gap in HSE06 is 5.17 eV.", "The remaining notes are on the crystal's structure and ground state.", "The magnetic order is undecided, since the lowest states are too close to rank with confidence."]}, "run_times": {"this_property": ["r²SCAN+U+rVV10 single point, 9 runs (22 atoms, spin-polarised): from 29 s to 47 s (both of those: 40 k-points) on 16 vCPUs (AMD EPYC), summing to 5.5 min.", "r²SCAN+U+rVV10 relaxation in a fixed cell, 7 runs (22 atoms, 8 k-points, spin-polarised, cell with vacuum): from 53 s (6 steps) to 2.1 min (10 steps) on 16 vCPUs (AMD EPYC), summing to 8.5 min.", "r²SCAN+U+rVV10 single point with band energies, 2 runs (22 atoms, 8 k-points, spin-polarised, cell with vacuum): 2.2 min (bands at 30 k-points) and 3.2 min (bands at 33 k-points) on 16 vCPUs (AMD EPYC).", "HSE06 single point with band energies (22 atoms, 4 k-points, bands at 3 k-points, spin-polarised, cell with vacuum): 2.3 min on 32 vCPUs (AMD EPYC).", "HSE06 single point (22 atoms, 12 k-points, spin-polarised): 59 s on 16 vCPUs (AMD EPYC).", "Together these used 6.6 vCPU-hours."]}}